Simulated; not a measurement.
{"formula": "Rb5Li6B11O22", "space_group": "C2", "property": "relaxed structure and ground state", "method": {"name": "RPBE", "program": "dft", "in_general": "The crystal is relaxed with density functional theory in a plane-wave PAW code, using RPBE, a GGA functional, with spin. DFT starts from a learned potential's guess (PET-MAD or PET-OMat) where that lies near the starting structure, and from the starting structure too where the guess goes far. A few collinear magnetic orders are tried wherever a moment survives, and the relaxation keeps the starting symmetry unless such an order lowers it. All this is at 0 K, for perfectly ordered crystals, without zero-point energy, spin–orbit coupling, a Hubbard U or long-range dispersion forces."}, "values": {"volume_Å3_per_atom": 13.55, "density_g_per_cm3": 2.62, "formation_energy_eV_per_atom": -2.22, "band_gap_eV": 4.35, "least_direct_gap_eV": 4.5, "magnetic_order": "none"}, "structure": {"cell": {"a": 12.047, "b": 7.251, "c": 14.379, "beta": 108.37}, "sites": [["Rb", "2a", 0, 0, 0], ["Rb", "4c", 0.1765, 0.1567, 0.7835], ["Rb", "4c", 0.1959, 0.355, 0.4134], ["Li", "4c", 0.0876, 0.523, 0.5916], ["Li", "4c", 0.2029, 0.3298, 0.0469], ["Li", "4c", 0.2335, 0.6811, 0.7644], ["B", "2b", 0, 0.141, 0.5], ["B", "4c", 0.0055, 0.8477, 0.4117], ["B", "4c", 0.0174, 0.715, 0.7602], ["B", "4c", 0.0455, 0.4312, 0.1638], ["B", "4c", 0.1481, 0.5738, 0.9225], ["B", "4c", 0.1499, 0.9098, 0.3213], ["O", "2b", 0, 0.329, 0.5], ["O", "2b", 0, 0.7431, 0.5], ["O", "4c", 0.0438, 0.0387, 0.5878], ["O", "4c", 0.0471, 0.535, 0.2462], ["O", "4c", 0.0636, 0.4325, 0.9153], ["O", "4c", 0.0635, 0.741, 0.6768], ["O", "4c", 0.062, 0.8657, 0.2324], ["O", "4c", 0.1246, 0.7125, 0.8508], ["O", "4c", 0.1286, 0.8673, 0.4096], ["O", "4c", 0.1368, 0.3305, 0.1579], ["O", "4c", 0.2479, 0.4894, 0.6782], ["O", "4c", 0.2506, 0.0724, 0.0032]], "relaxed_in": "RPBE", "starting_structure": "a measured one from the Crystallography Open Database", "before_relaxation": {"space_group": "C2", "cell": {"a": 11.625, "b": 7.101, "c": 13.744, "beta": 106.87}, "sites": [["Rb", "2a", 0, 0, 0], ["Rb", "4c", 0.1758, 0.1466, 0.7871], ["Rb", "4c", 0.2034, 0.3501, 0.4114], ["Li", "4c", 0.0799, 0.5226, 0.5963], ["Li", "4c", 0.2077, 0.3151, 0.0458], ["Li", "4c", 0.2266, 0.6755, 0.7673], ["B", "2b", 0, 0.1541, 0.5], ["B", "4c", 0.0058, 0.8561, 0.4099], ["B", "4c", 0.0134, 0.7168, 0.7655], ["B", "4c", 0.048, 0.4195, 0.1646], ["B", "4c", 0.1471, 0.5635, 0.9269], ["B", "4c", 0.1573, 0.9113, 0.3168], ["O", "2b", 0, 0.3392, 0.5], ["O", "2b", 0, 0.7504, 0.5], ["O", "4c", 0.0457, 0.0479, 0.5894], ["O", "4c", 0.0498, 0.5354, 0.2453], ["O", "4c", 0.0629, 0.416, 0.9139], ["O", "4c", 0.0642, 0.7543, 0.6813], ["O", "4c", 0.0698, 0.8657, 0.225], ["O", "4c", 0.1184, 0.7156, 0.8587], ["O", "4c", 0.1306, 0.8768, 0.4061], ["O", "4c", 0.14, 0.3174, 0.1591], ["O", "4c", 0.2362, 0.4804, 0.6836], ["O", "4c", 0.2495, 0.0596, 0.0011]]}}, "measured": ["Measured at 153 K: a = 11.625 Å, b = 7.101 Å, c = 13.744 Å and β = 106.87° (Yang et al., Crystal Growth & Design, 2011; COD 4500907). The relaxed volume is 9.8% larger. In the measured cell, the relaxed fractional coordinates put every atom within 0.18 Å of its measured place."], "notes_on_the_results": {"notes": ["Relaxed Rb₅Li₆B₁₁O₂₂: space group C2, 44 atoms in the primitive cell, 13.55 Å³ per atom, 2.62 g/cm³", "Neighbours: Rb1 has 10 O at 3.05 to 3.64 Å and 2 Li at 3.33 Å [4 more O at 4.33 to 4.43 Å]. Rb2 has 10 O at 2.89 to 3.60 Å and 2 Li at 3.38 and 3.54 Å [1 more O at 3.77 Å]. Rb3 has 5 O at 2.75 to 3.41 Å and 1 Li at 3.20 Å [3 more O at 3.52 to 3.62 Å]. Li1 has 4 O at 1.96 to 2.13 Å [LiO₄, with angles of 70 to 142°]. Li2 has 5 O at 2.00 to 2.30 Å. Li3 has 4 O (1 at 1.91, 1 at 1.94 and 2 at 2.08 Å) [LiO₄, with angles of 70 to 134°]. B1, B4, B5 and B6 have 3 O at 1.34 to 1.44 Å. B2 and B3 have 4 O at 1.48 to 1.52 Å. O1, O10, O11 and O12 have 1 B at 1.34 to 1.36 Å, 2 Li at 1.91 to 2.11 Å and 2 Rb at 3.00 to 3.36 Å. O2 and O6 have 2 B at 1.48 to 1.50 Å (119 to 120° apart) and 2 Li at 2.08 to 2.13 Å. O3 has 2 B at 1.42 and 1.51 Å (117° apart) and 2 Rb at 2.89 and 3.41 Å. O4 and O9 have 2 B at 1.40 to 1.51 Å (120 to 123° apart) and 1 Rb at 2.75 to 2.83 Å. O5 has 2 B at 1.43 and 1.44 Å (121° apart), 1 Li at 2.22 Å and 2 Rb at 3.33 and 3.53 Å. O7 has 2 B at 1.42 and 1.48 Å (115° apart) and 3 Rb (1 at 3.33, 1 at 3.51 and 1 at 3.57 Å). O8 has 2 B at 1.40 and 1.52 Å (124° apart), 2 Li at 2.08 and 2.30 Å and 2 Rb at 3.48 and 3.64 Å. The shortest Li–B distance is 2.45 Å, Li–Li 2.79 Å and Rb–B 3.37 Å.", "Formation energy: −2.220 eV per atom, from bcc Rb (space group Im-3m), bcc Li (space group Im-3m), α-rhombohedral B (space group R-3m) and O₂ molecules.", "Magnetism: no moments survive from a start with parallel spins.", "Band gap (RPBE): 4.35 eV, indirect, from a point near k = (0, 0.67, 0) to Γ. The least direct gap is 4.50 eV, at Γ. Here k is in the reciprocal axes of the conventional cell."]}, "run_times": {"this_calculation": ["The learned potential PET-MAD, first guess at the structure, which DFT may not use (44 atoms): 37 s on 4 vCPUs (Intel Xeon).", "RPBE single point, 2 runs (44 atoms): 12 s (24 k-points, spin-polarised) and 18 s (60 k-points) on 16 vCPUs (AMD EPYC).", "RPBE relaxation (44 atoms, 24 k-points, 8 steps): 18 s on 16 vCPUs (AMD EPYC).", "RPBE single point with band energies, 2 runs (44 atoms, 24 k-points): 11 s (bands at 15 k-points) and 28 s (bands at 53 k-points) on 16 vCPUs (AMD EPYC).", "Together these used 26 vCPU-minutes."]}}